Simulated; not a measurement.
{"series": "Ions by the loss of Cl from M(SiCl3)Cl3, in the gas", "what_changes": "the central atom, M", "about": "These values are gathered from the members' own records, and the series may have further members that aren't given here. A pair of members is compared in the methods that have both. The methods disagree on it if two put it in opposite orders, each by more than any stated margin, and it's otherwise too close to tell if one is within that margin. Signs are counted likewise. A percentage is null where the mean size is within the margin. Agreement between methods doesn't show that they're right.", "quantities": [{"quantity": "the threshold at 0 K of dissociative attachment, with the electron on what is lost, in eV", "methods_and_checks": ["A threshold is the least energy that an electron has to bring for the parts at rest, with no barrier or resonance calculated, and a negative one means that the step gives out energy. Single points in PySCF, in a triple-zeta basis with diffuse functions (quadruple zeta for CCSD(T)), on ωB97X-D3(BJ) structures, with a shared spin–orbit shift and, unless the value is vertical, zero-point energy. A member may never have been made. Each ion has the lowest form that any start reached. Other isomers weren't searched for, and may lie lower. Thresholds of attachment aren't checked against measurements."], "members": [{"member": "e⁻ + Ti(SiCl3)Cl3 → Ti(SiCl3)Cl2 + Cl⁻", "note": "Ti(SiCl3)Cl2 has 1 further Ti–Cl contact at a bonding distance (2.42 Å).", "ωB97M-V": -0.01, "PBE0-D3(BJ)": 0.17, "r²SCAN-D4": 0.41, "B2GP-PLYP-D3(BJ)": 0.41}, {"member": "e⁻ + Zr(SiCl3)Cl3 → Zr(SiCl3)Cl2 + Cl⁻", "note": "Zr(SiCl3)Cl2 has 1 further Zr–Cl contact at a bonding distance (2.57 Å).", "ωB97M-V": 0.89, "PBE0-D3(BJ)": 1.02, "r²SCAN-D4": 1.05, "B2GP-PLYP-D3(BJ)": 1.1}, {"member": "e⁻ + Hf(SiCl3)Cl3 → Hf(SiCl3)Cl2 + Cl⁻", "ωB97M-V": 1.85, "PBE0-D3(BJ)": 1.88, "r²SCAN-D4": 1.9, "B2GP-PLYP-D3(BJ)": 1.98}, {"member": "e⁻ + Si2Cl6 → Si(SiCl3)Cl2 + Cl⁻", "ωB97M-V": 1.06, "PBE0-D3(BJ)": 0.97, "r²SCAN-D4": 0.91, "B2GP-PLYP-D3(BJ)": 1.02, "CCSD(T)": 1.08}, {"member": "e⁻ + Ge(SiCl3)Cl3 → Ge(SiCl3)Cl2 + Cl⁻", "ωB97M-V": 0.24, "PBE0-D3(BJ)": 0.25, "r²SCAN-D4": 0.18, "B2GP-PLYP-D3(BJ)": 0.31}, {"member": "e⁻ + Sn(SiCl3)Cl3 → Sn(SiCl3)Cl2 + Cl⁻", "ωB97M-V": 0.05, "PBE0-D3(BJ)": 0.04, "r²SCAN-D4": -0.02, "B2GP-PLYP-D3(BJ)": 0.07}], "agreement": {"margin": 0.05, "all methods": {"on_each_member's_sign": {"agree": 4, "disagree": 0, "too_close_to_tell": 2}, "on_each_pair's_order": {"agree": 12, "disagree": 3}}, "PBE0-D3(BJ) against ωB97M-V": {"on_each_member's_sign": {"agree": 4, "disagree": 0, "too_close_to_tell": 2}, "on_each_pair's_order": {"agree": 13, "disagree": 1, "too_close_to_tell": 1}, "mean_difference": 0.0417, "mean_absolute_difference_as_percent_of_the_mean_size": 11.0, "mean_absolute_difference_in_changes_between_members_as_percent_of_their_mean_size": 13.8}, "r²SCAN-D4 against ωB97M-V": {"on_each_member's_sign": {"agree": 4, "disagree": 0, "too_close_to_tell": 2}, "on_each_pair's_order": {"agree": 12, "disagree": 3}, "mean_difference": 0.0583, "mean_absolute_difference_as_percent_of_the_mean_size": 22.2, "mean_absolute_difference_in_changes_between_members_as_percent_of_their_mean_size": 28.1}, "B2GP-PLYP-D3(BJ) against ωB97M-V": {"on_each_member's_sign": {"agree": 4, "disagree": 0, "too_close_to_tell": 2}, "on_each_pair's_order": {"agree": 12, "disagree": 3}, "mean_difference": 0.135, "mean_absolute_difference_as_percent_of_the_mean_size": 21.7, "mean_absolute_difference_in_changes_between_members_as_percent_of_their_mean_size": 22.6}}}, {"quantity": "the threshold at 0 K of dissociative ionisation, in eV", "methods_and_checks": ["A threshold is the least energy that an electron has to bring for the parts at rest, with no barrier or resonance calculated, and a negative one means that the step gives out energy. Single points in PySCF, in a triple-zeta basis with diffuse functions (quadruple zeta for CCSD(T)), on ωB97X-D3(BJ) structures, with a shared spin–orbit shift and, unless the value is vertical, zero-point energy. A member may never have been made. Each ion has the lowest form that any start reached. Other isomers weren't searched for, and may lie lower. The check that follows covers only the members that are marked as within it. On 16 measured thresholds of dissociative ionisation (of halomethanes, three hydrides and three carbonyls), ωB97M-V is off by a mean of 0.25 eV (2.1%), which passes the limit of 3% that was set beforehand, as do its trends."], "members": [{"member": "e⁻ + Ti(SiCl3)Cl3 → Ti(SiCl3)Cl2⁺ + Cl + 2 e⁻", "note": "The methods disagree on the spin of Ti(SiCl3)Cl2⁺: the triplet is lower in ωB97M-V, by up to 0.05 eV. The relaxed Ti(SiCl3)Cl2⁺ is taken as the singlet in every method.", "ωB97M-V": 11.63, "PBE0-D3(BJ)": 11.62, "r²SCAN-D4": 11.65, "B2GP-PLYP-D3(BJ)": 11.6}, {"member": "e⁻ + Zr(SiCl3)Cl3 → Zr(SiCl3)Cl2⁺ (rearranged) + Cl + 2 e⁻", "note": "Zr(SiCl3)Cl2⁺ has 1 stretched or broken Cl–Si bond (3.27 Å). So this value isn't comparable with an intact ion's.", "ωB97M-V": 11.43, "PBE0-D3(BJ)": 11.45, "r²SCAN-D4": 11.49, "B2GP-PLYP-D3(BJ)": 11.37}, {"member": "e⁻ + Hf(SiCl3)Cl3 → Hf(SiCl3)Cl2⁺ (rearranged) + Cl + 2 e⁻", "note": "Hf(SiCl3)Cl2⁺ has 1 stretched or broken Si–Cl bond (3.56 Å) and 1 new Hf–Cl contact at a bonding distance (2.29 Å). So this value isn't comparable with an intact ion's.", "ωB97M-V": 11.48, "PBE0-D3(BJ)": 11.5, "r²SCAN-D4": 11.54, "B2GP-PLYP-D3(BJ)": 11.41}, {"member": "e⁻ + Si2Cl6 → Si(SiCl3)Cl2⁺ + Cl + 2 e⁻", "ωB97M-V": 12.1, "PBE0-D3(BJ)": 12.1, "r²SCAN-D4": 12.12, "B2GP-PLYP-D3(BJ)": 12.05, "CCSD(T)": 12.14}, {"member": "e⁻ + Ge(SiCl3)Cl3 → Ge(SiCl3)Cl2⁺ + Cl + 2 e⁻", "ωB97M-V": 11.55, "PBE0-D3(BJ)": 11.54, "r²SCAN-D4": 11.56, "B2GP-PLYP-D3(BJ)": 11.53}, {"member": "e⁻ + Sn(SiCl3)Cl3 → Sn(SiCl3)Cl2⁺ + Cl + 2 e⁻", "ωB97M-V": 11.41, "PBE0-D3(BJ)": 11.35, "r²SCAN-D4": 11.38, "B2GP-PLYP-D3(BJ)": 11.33}], "agreement": {"margin": 0.05, "all methods": {"on_each_member's_sign": {"agree": 6, "disagree": 0}, "on_each_pair's_order": {"agree": 12, "disagree": 0, "too_close_to_tell": 3}}, "PBE0-D3(BJ) against ωB97M-V": {"on_each_member's_sign": {"agree": 6, "disagree": 0}, "on_each_pair's_order": {"agree": 12, "disagree": 0, "too_close_to_tell": 3}, "mean_difference": -0.00667, "mean_absolute_difference_as_percent_of_the_mean_size": 0.2, "mean_absolute_difference_in_changes_between_members_as_percent_of_their_mean_size": 12.1}, "r²SCAN-D4 against ωB97M-V": {"on_each_member's_sign": {"agree": 6, "disagree": 0}, "on_each_pair's_order": {"agree": 12, "disagree": 0, "too_close_to_tell": 3}, "mean_difference": 0.0233, "mean_absolute_difference_as_percent_of_the_mean_size": 0.3, "mean_absolute_difference_in_changes_between_members_as_percent_of_their_mean_size": 14.6}, "B2GP-PLYP-D3(BJ) against ωB97M-V": {"on_each_member's_sign": {"agree": 6, "disagree": 0}, "on_each_pair's_order": {"agree": 13, "disagree": 0, "too_close_to_tell": 2}, "mean_difference": -0.0517, "mean_absolute_difference_as_percent_of_the_mean_size": 0.4, "mean_absolute_difference_in_changes_between_members_as_percent_of_their_mean_size": 10.4}}}, {"quantity": "the threshold at 0 K of dissociative attachment, with the electron on what remains, in eV", "methods_and_checks": ["A threshold is the least energy that an electron has to bring for the parts at rest, with no barrier or resonance calculated, and a negative one means that the step gives out energy. Single points in PySCF, in a triple-zeta basis with diffuse functions (quadruple zeta for CCSD(T)), on ωB97X-D3(BJ) structures, with a shared spin–orbit shift and, unless the value is vertical, zero-point energy. A member may never have been made. Each ion has the lowest form that any start reached. Other isomers weren't searched for, and may lie lower. Thresholds of attachment aren't checked against measurements."], "members": [{"member": "e⁻ + Ti(SiCl3)Cl3 → Ti(SiCl3)Cl2⁻ + Cl", "ωB97M-V": 1.09, "PBE0-D3(BJ)": 1.36, "r²SCAN-D4": 1.75, "B2GP-PLYP-D3(BJ)": 1.69}, {"member": "e⁻ + Zr(SiCl3)Cl3 → Zr(SiCl3)Cl2⁻ (rearranged) + Cl", "note": "Zr(SiCl3)Cl2⁻ has 1 stretched or broken Cl–Si bond (4.48 Å) and 2 new Zr–Cl contacts at a bonding distance (2.64, 2.65 Å). So this value isn't comparable with an intact ion's.", "ωB97M-V": 0.84, "PBE0-D3(BJ)": 0.98, "r²SCAN-D4": 1.04, "B2GP-PLYP-D3(BJ)": 0.78}, {"member": "e⁻ + Hf(SiCl3)Cl3 → Hf(SiCl3)Cl2⁻ + Cl", "ωB97M-V": 3.36, "PBE0-D3(BJ)": 3.26, "r²SCAN-D4": 3.32, "B2GP-PLYP-D3(BJ)": 3.47}, {"member": "e⁻ + Si2Cl6 → Si(SiCl3)Cl2⁻ + Cl", "ωB97M-V": 1.42, "PBE0-D3(BJ)": 1.48, "r²SCAN-D4": 1.57, "B2GP-PLYP-D3(BJ)": 1.48, "CCSD(T)": 1.47}, {"member": "e⁻ + Ge(SiCl3)Cl3 → Ge(SiCl3)Cl2⁻ + Cl", "ωB97M-V": 0.1, "PBE0-D3(BJ)": 0.18, "r²SCAN-D4": 0.21, "B2GP-PLYP-D3(BJ)": 0.18}, {"member": "e⁻ + Sn(SiCl3)Cl3 → Sn(SiCl3)Cl2⁻ + Cl", "ωB97M-V": -0.26, "PBE0-D3(BJ)": -0.22, "r²SCAN-D4": -0.19, "B2GP-PLYP-D3(BJ)": -0.31}], "agreement": {"margin": 0.05, "all methods": {"on_each_member's_sign": {"agree": 6, "disagree": 0}, "on_each_pair's_order": {"agree": 14, "disagree": 1}}, "PBE0-D3(BJ) against ωB97M-V": {"on_each_member's_sign": {"agree": 6, "disagree": 0}, "on_each_pair's_order": {"agree": 15, "disagree": 0}, "mean_difference": 0.0817, "mean_absolute_difference_as_percent_of_the_mean_size": 9.8, "mean_absolute_difference_in_changes_between_members_as_percent_of_their_mean_size": 9.7}, "r²SCAN-D4 against ωB97M-V": {"on_each_member's_sign": {"agree": 6, "disagree": 0}, "on_each_pair's_order": {"agree": 14, "disagree": 1}, "mean_difference": 0.192, "mean_absolute_difference_as_percent_of_the_mean_size": 17.4, "mean_absolute_difference_in_changes_between_members_as_percent_of_their_mean_size": 17.6}, "B2GP-PLYP-D3(BJ) against ωB97M-V": {"on_each_member's_sign": {"agree": 6, "disagree": 0}, "on_each_pair's_order": {"agree": 14, "disagree": 1}, "mean_difference": 0.123, "mean_absolute_difference_as_percent_of_the_mean_size": 13.6, "mean_absolute_difference_in_changes_between_members_as_percent_of_their_mean_size": 17.0}}}]}